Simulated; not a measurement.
{"formula": "C16H11BrCl2O2", "space_group": "P-1", "property": "spin–orbit splittings at the band edges", "method": {"name": "r²SCAN with spin–orbit coupling", "program": "dft", "known_error": "In our tests on 11 semiconductors with no atom heavier than tellurium, r²SCAN's split-off energies were typically 5% under the measured ones (in Carrier and Wei, arXiv:cond-mat/0403409), while its gaps are usually too narrow, and its spin splittings have had only one test against measurement (Sakano et al., arXiv:1205.3005)."}, "notes": ["The bands, and so the gap, were made self-consistent with spin–orbit coupling, with no atom moved.", "The crystal has an inversion, which with time reversal keeps every level twofold, so no band's spins are split.", "Coordinates of k are in the reciprocal axes of the conventional cell.", "The remaining notes are on the crystal's structure and ground state.", "In a crystal of molecules, the gap in r²SCAN+rVV10 was typically 35 to 45% narrower than by G₀W₀ in our tests."], "values": {"r²SCAN_gap_without_the_coupling_eV": 2.18, "r²SCAN_gap_with_the_coupling_eV": 2.18, "valence_top_at": "near k = (0, 0.5, 0.33)", "conduction_bottom_at": "zone-boundary point k = (0.5, 0, 0)", "valence_spin_splitting_meV": 0, "valence_spin_splitting_coefficient_α_eV_Å": 0, "conduction_spin_splitting_meV": 0, "conduction_spin_splitting_coefficient_α_eV_Å": 0}, "structure": {"cell": {"a": 7.382, "b": 7.815, "c": 12.91, "alpha": 83.46, "beta": 88.15, "gamma": 78.24}, "sites": [["C", "2i", 0.0629, 0.0154, 0.2541], ["C", "2i", 0.0731, 0.312, 0.1609], ["C", "2i", 0.097, 0.8863, 0.3379], ["C", "2i", 0.111, 0.1792, 0.2549], ["C", "2i", 0.1337, 0.2573, 0.0586], ["C", "2i", 0.1859, 0.921, 0.4239], ["C", "2i", 0.1906, 0.2113, 0.3456], ["C", "2i", 0.237, 0.0978, 0.0456], ["C", "2i", 0.2321, 0.083, 0.4298], ["C", "2i", 0.2909, 0.0282, 0.9473], ["C", "2i", 0.306, 0.14, 0.8553], ["C", "2i", 0.3292, 0.846, 0.942], ["C", "2i", 0.3593, 0.3516, 0.6704], ["C", "2i", 0.3593, 0.07, 0.7622], ["C", "2i", 0.3788, 0.7763, 0.8485], ["C", "2i", 0.3948, 0.8878, 0.7592], ["H", "2i", -0.0033, 0.9886, 0.1859], ["H", "2i", 0.0579, 0.7606, 0.3356], ["H", "2i", 0.0847, 0.3529, -0.0075], ["H", "2i", 0.2195, 0.4132, 0.6936], ["H", "2i", 0.2753, 0.2806, 0.859], ["H", "2i", 0.2828, 0.0074, 0.1141], ["H", "2i", 0.2987, 0.1087, 0.4983], ["H", "2i", 0.3889, 0.4009, 0.5907], ["H", "2i", 0.4042, 0.6354, 0.8459], ["H", "2i", 0.46, 0.3798, 0.7232], ["H", "2i", 0.4325, 0.8363, 0.6856], ["O", "2i", 0.0116, 0.5376, 0.8303], ["O", "2i", 0.3784, 0.1663, 0.6699], ["Br", "2i", 0.301, 0.6859, 0.0611], ["Cl", "2i", 0.2428, 0.757, 0.5263], ["Cl", "2i", 0.2514, 0.4119, 0.3559]], "relaxed_in": "r²SCAN+rVV10", "starting_structure": "a measured one from the Crystallography Open Database"}, "ground_state": {"method": "r²SCAN+rVV10", "program": "dft", "energy_above_hull_meV_per_atom": 262, "magnetic_order": "none"}, "notes_on_the_results": {"notes": ["Without the coupling, neither edge is a threefold level that lies clear of the other bands, so no split-off energy is given.", "The remaining notes are on the crystal's structure and ground state.", "Its volume ends 7% smaller than in the measured structure from which it began. The calculation leaves out thermal and zero-point expansion."]}, "run_times": {"this_property": ["r²SCAN single point, 2 runs (64 atoms): 12 s (18 k-points) and 18 s (60 k-points) on 16 vCPUs.", "r²SCAN single point with band energies, 3 runs (64 atoms, 18 k-points): from 10 s (bands at 15 k-points) to 35 s (bands at 96 k-points) on 16 vCPUs, summing to 77 s.", "r²SCAN+SOC single point with band energies (64 atoms, 18 k-points, with a search for the band edges over many further k-points): 76 s on 16 vCPUs (Intel Xeon).", "Together these used 49 vCPU-minutes."]}}